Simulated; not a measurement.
{"series": "Core levels after a step on hydroxylated hexagonal La₂O₃(0001), with 10.0 OH per nm²: MMe₃ binds at O–H and loses Me as CH₄", "what_changes": "the central atom M", "about": "These values are gathered from the members' own records, and the series may have further members that aren't given here. A pair of members is compared in the methods that have both. The methods disagree on it if two put it in opposite orders, each by more than any stated margin, and it's otherwise too close to tell if one is within that margin. Signs are counted likewise. A percentage is null where the mean size is within the margin. Agreement between methods doesn't show that they're right.", "quantities": [{"quantity": "C 1s binding energy from the clean face's vacuum level, in eV", "methods_and_checks": ["Plane-wave PAW DFT in VASP 6.6.1, as the difference of total energies with and without a core hole, corrected on a surface for the hole's periodic images. Each functional takes the same structure, which r²SCAN+rVV10 in our DFT code relaxed, mostly from a learned potential's proposal. Each element's binding energies are tied to one measured line, so the functionals' agreement on their size shows little, and it's their changes between members that test them. The runs have a frozen core, and on our test molecules r²SCAN's 2p shifts of Al, Si, P and S were on average 6 to 7% larger than all-electron PySCF's, by up to 0.6 eV, and some metals' were off by as large a share or more. A small shift whose initial- and final-state parts nearly cancel can be off by a larger one. A member with unlike atoms of an element gives the sort that its note names. Unless the quantity names an element, that atom can be of another element from one member to the next, as the one that binds comes first. Outside metals each face has its own zero, its vacuum level, so a change of binding energy between faces includes that of their potentials, and spectra wouldn't show it as it stands. Members can differ in their site and coverage, and their own records have the known errors."], "members": [{"member": "Al (monomer)", "note": "1s of C in C2H6Al, bonded to 3 H and Al; its own record has a doubt; its sort is unchecked against measurements. Its energy was slow to settle, as La₂O₃'s is without a hole too.", "r²SCAN": 287.24, "HSE06": 287.28, "PBEsol": 287.31}, {"member": "In", "note": "1s of C in C2H6In, bonded to 3 H and In; its own record has a doubt; its sort is unchecked against measurements. Its energy was slow to settle, as La₂O₃'s is without a hole too.", "r²SCAN": 288.0, "HSE06": 288.06, "PBEsol": 288.05}], "agreement": {"margin": 0.1, "all methods": {"on_each_member's_sign": {"agree": 2, "disagree": 0}, "on_each_pair's_order": {"agree": 1, "disagree": 0}}, "HSE06 against r²SCAN": {"on_each_member's_sign": {"agree": 2, "disagree": 0}, "on_each_pair's_order": {"agree": 1, "disagree": 0}, "mean_difference": 0.05, "mean_absolute_difference_as_percent_of_the_mean_size": 0.0, "mean_absolute_difference_in_changes_between_members_as_percent_of_their_mean_size": 2.6}, "PBEsol against r²SCAN": {"on_each_member's_sign": {"agree": 2, "disagree": 0}, "on_each_pair's_order": {"agree": 1, "disagree": 0}, "mean_difference": 0.06, "mean_absolute_difference_as_percent_of_the_mean_size": 0.0, "mean_absolute_difference_in_changes_between_members_as_percent_of_their_mean_size": 2.6}}}, {"quantity": "shift from the substrate's own line, of a surface atom that the species has changed, in eV", "methods_and_checks": ["Plane-wave PAW DFT in VASP 6.6.1, as the difference of total energies with and without a core hole, corrected on a surface for the hole's periodic images. Each functional takes the same structure, which r²SCAN+rVV10 in our DFT code relaxed, mostly from a learned potential's proposal. Each element's binding energies are tied to one measured line, so the functionals' agreement on their size shows little, and it's their changes between members that test them. The runs have a frozen core, and on our test molecules r²SCAN's 2p shifts of Al, Si, P and S were on average 6 to 7% larger than all-electron PySCF's, by up to 0.6 eV, and some metals' were off by as large a share or more. A small shift whose initial- and final-state parts nearly cancel can be off by a larger one. A member with unlike atoms of an element gives the sort that its note names. Unless the quantity names an element, that atom can be of another element from one member to the next, as the one that binds comes first. Outside metals each face has its own zero, its vacuum level, so a change of binding energy between faces includes that of their potentials, and spectra wouldn't show it as it stands. Members can differ in their site and coverage, and their own records have the known errors."], "members": [{"member": "Al (monomer)", "note": "1s of surface O bonded to 3 La, and to Al of the species; its own record has a doubt; its sort is unchecked against measurements. Its energy was slow to settle, as La₂O₃'s is without a hole too.", "r²SCAN": 0.49, "HSE06": 0.5, "PBEsol": 0.41}, {"member": "In", "note": "1s of surface O bonded to 3 La, and to In of the species; its own record has a doubt; its sort is unchecked against measurements. Its energy was slow to settle, as La₂O₃'s is without a hole too.", "r²SCAN": 0.56, "HSE06": 0.6, "PBEsol": 0.5}], "agreement": {"margin": 0.1, "all methods": {"on_each_member's_sign": {"agree": 2, "disagree": 0}, "on_each_pair's_order": {"agree": 0, "disagree": 0, "too_close_to_tell": 1}}, "HSE06 against r²SCAN": {"on_each_member's_sign": {"agree": 2, "disagree": 0}, "on_each_pair's_order": {"agree": 0, "disagree": 0, "too_close_to_tell": 1}, "mean_difference": 0.025, "mean_absolute_difference_as_percent_of_the_mean_size": 4.8, "mean_absolute_difference_in_changes_between_members_as_percent_of_their_mean_size": null}, "PBEsol against r²SCAN": {"on_each_member's_sign": {"agree": 2, "disagree": 0}, "on_each_pair's_order": {"agree": 0, "disagree": 0, "too_close_to_tell": 1}, "mean_difference": -0.07, "mean_absolute_difference_as_percent_of_the_mean_size": 13.3, "mean_absolute_difference_in_changes_between_members_as_percent_of_their_mean_size": null}}}]}